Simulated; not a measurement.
{"material": "amorphous Ti₅₅Bi₄₅ oxide", "nominal_atomic_percent": {"Bi": 16.22, "O": 63.96, "Ti": 19.82}, "how_its_cells_were_made": "The learned potential PET-MAD-S 1.6 cooled 6 melts of about 99 atoms (starting temperature 3400 to 3800 K) at 75 to 83 K/ps, with its pressure corrected to DFT's, to 45% of their starting temperature, and then to 300 K in a few ps. VASP, in r²SCAN+rVV10 without spin, then relaxed each glass's atoms and volume at 0 K. Springs kept the hot anions from pairing. So fast a quench leaves more disorder than a real glass has, and the composition may really crystallise or unmix.", "cell": "Number 3 of 6. One cell's values scatter about the glass's.", "atoms_in_the_cell": {"Bi": 16, "O": 62, "Ti": 19}, "structure": {"method": "A learned potential's quench, last relaxed in r²SCAN+rVV10 by our DFT code.", "cubic_cell_side_angstrom": 11.082, "positions_angstrom": {"Bi": [[0.52, 5.7, 1.6], [7.46, 4.39, 3.84], [8.22, 5.34, 0.59], [7.17, 0.56, 2.68], [9.52, 7.32, 9.06], [10.38, 10.69, 9.34], [0.08, 6.55, 5.48], [4.96, 10.64, 0.06], [5.2, 8.7, 3.87], [4.62, 3.43, 5.27], [6.04, 0.76, 6.32], [3.33, 7.38, 6.56], [0.2, 10.47, 2.94], [4.19, 3.24, 1.66], [6.91, 6.72, 6.48], [2.4, 10.83, 6.25]], "O": [[1.59, 10.67, 9.83], [7.47, 2.32, 4.15], [0.06, 10.56, 7.17], [10.46, 9.08, 4.6], [6.07, 9.97, 7.2], [2.22, 11.03, 3.92], [8.71, 0.1, 5.32], [1.88, 2.51, 7.22], [1.23, 8.91, 1.96], [7.47, 7.91, 8.35], [9.06, 4.65, 9.76], [6.6, 4.57, 5.7], [9.74, 6.42, 3.97], [2.76, 1.19, 1.39], [7.72, 8.42, 4.89], [1.05, 2.39, 10.0], [6.57, 5.42, 8.62], [3.65, 9.18, 5.37], [6.71, 9.8, 1.18], [0.88, 4.99, 10.55], [4.82, 6.86, 4.93], [2.75, 4.76, 2.36], [8.76, 9.18, 10.28], [9.68, 1.53, 2.95], [9.85, 6.66, 0.66], [9.22, 9.36, 2.17], [7.29, 7.02, 10.83], [0.06, 1.6, 5.23], [3.27, 8.93, 10.81], [5.34, 1.18, 1.82], [4.03, 0.96, 7.09], [1.7, 6.73, 3.95], [5.42, 4.31, 3.23], [7.71, 7.33, 2.32], [9.47, 2.03, 10.21], [3.5, 1.37, 9.87], [3.61, 2.37, 3.52], [4.0, 7.36, 2.56], [2.19, 6.77, 0.63], [7.92, 1.71, 1.0], [2.7, 9.24, 7.8], [5.02, 7.25, 7.75], [10.34, 3.65, 0.98], [9.27, 3.02, 6.18], [10.66, 3.68, 8.13], [5.15, 0.21, 4.39], [3.28, 4.08, 9.49], [8.67, 10.39, 7.86], [8.86, 5.64, 7.05], [4.65, 5.99, 10.29], [2.26, 6.91, 8.92], [9.84, 8.12, 7.04], [5.75, 8.97, 9.84], [7.59, 2.7, 8.36], [6.19, 3.31, 10.56], [4.86, 3.28, 7.82], [3.97, 9.91, 2.1], [3.25, 4.92, 5.28], [0.44, 4.45, 5.4], [0.17, 8.66, 9.45], [6.81, 0.38, 9.72], [0.06, 0.63, 0.79]], "Ti": [[8.89, 8.06, 3.61], [7.12, 9.79, 8.65], [5.31, 4.32, 9.3], [3.29, 2.41, 8.39], [2.66, 5.75, 10.17], [7.52, 2.03, 10.05], [9.78, 9.77, 6.31], [2.02, 8.84, 9.41], [2.85, 8.4, 1.47], [8.05, 8.62, 0.9], [9.82, 1.89, 1.13], [1.85, 1.05, 10.89], [10.77, 3.63, 10.03], [0.27, 3.02, 6.39], [8.8, 4.02, 7.79], [9.34, 1.68, 4.83], [3.27, 5.92, 3.67], [3.69, 0.55, 3.08], [5.89, 7.19, 9.47]]}}, "density": {"method": "The volume that VASP's r²SCAN+rVV10 gave after the learned potential's quench.", "known_error": "It was 4% from the measured density (root mean square) in 45 oxide glasses and dense films.", "g_per_cm3": 6.4}, "thermal_conductivity": {"method": "Calculated by the harmonic theory of Allen and Feldman, in r²SCAN+rVV10 without spin, by our plane-wave PAW DFT code. That relaxed the cell's atoms again at its volume, to 0.003 eV/Å, and found its force constants by perturbation theory, at 500 eV and Γ. They were interpolated to 4×4×4 wavevectors, with the long-ranged forces of the Born charges. A mode's diffusivity sums its couplings to the others by the heat flux, and we gave that sum's delta function a Gaussian's standard deviation of 1.1 meV, which is four spacings of the lower half of the modes. The modes have Bose–Einstein statistics, and the structure is frozen at every temperature. Anharmonicity, the long free paths of sound waves, any electrons' heat and a film's interfaces are left out.", "known_error": "It usually reads low, and it failed its check on films. For about 55 bulk oxide glasses at room temperature, it gave a median 0.8 of the measured value, and 0.65 to 1.1 for eight in ten. About a quarter of those were measured as diffusivities, which we multiplied by our own heat capacities. For 19 oxide and nitride films the median was 0.8 too, but that range was 0.5 to 1.6, and it predicted the changes between one laboratory's films no better than assuming none. In–Zn and In–Ga–Zn oxides read 0.45 to 0.75, and no oxide of Hf or Zr could be checked. Other temperatures are nearly unchecked, and the cold values can be much lower still, as Si₃N₄'s was at 100 K.", "at_300_k_w_per_m_k": 0.792, "along_x_y_and_z_at_300_k_w_per_m_k": [0.729, 0.824, 0.823], "by_temperature_w_per_m_k": {"100 K": 0.382, "150 K": 0.54, "200 K": 0.654, "250 K": 0.735, "300 K": 0.792, "400 K": 0.863, "500 K": 0.902, "600 K": 0.926}}, "dielectric_response": {"method": "Perturbation theory in r²SCAN+rVV10 by our DFT code, on a shifted 2×2×2 mesh, with the ions' part from the harmonic modes at Γ. One soft mode can dominate that part in a cell.", "known_error": "These weren't themselves checked against measurements. In 356 oxide cells both constants were a median 2% above those of a method in VASP, whose static constant erred by about 25% against measured oxides. That one was 1.6 to 1.8 times too high for five of nine films with much La or Zr, and only 0.4 to 0.6 of the four highest measured constants, those of Nb₂O₅, SrTa₂O₆, LaLuO₃ and a bismuth borate.", "electronic_dielectric_constant": 5.42, "static_dielectric_constant": 32.3, "mean_born_charges_e": {"Bi": 4.4, "O": -2.71, "Ti": 5.13}}, "run_times": ["r²SCAN+rVV10 relaxation, perturbation theory with a field and Allen–Feldman sums in our DFT code (97 atoms): 605 s on 16 vCPUs (AMD EPYC)."]}